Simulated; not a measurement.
{"formula": "LaFeGe3", "space_group": "I4mm", "property": "phonon-limited electrical resistivity", "method": {"name": "An attempt at harmonic phonons and their coupling to the electrons by linear response in r²SCAN, without spin–orbit coupling, and then at the Boltzmann equation, whose result our own script scales to the converged plasma energy", "program": "dft", "known_error": "In our tests it gave 0.35 to 1.6 times the measured resistivities of 37 compounds, and typically 0.85 times."}, "notes": ["By Drude's formula, the resistivity is scaled from the plasma energy on the Fermi surface's mesh to the converged one. The mean free path isn't scaled, and its change with the mesh isn't given. With an eighth of the points on the mesh for the Fermi surface, the resistivity comes out within 1%, and the wire's differs by under 1%. The full mesh's density of states is within 3% of the converged one. The phonons' own mesh wasn't refined. At q = (0.5, 0, 0.5) in the reciprocal axes of the cell that is given, where a distortion would double the primitive cell, the phonons are merely interpolated, so an instability there could be missed.", "Spin fluctuations are left out, and if they are strong here they would add to the resistivity.", "The remaining notes are on the crystal's structure and ground state.", "r²SCAN puts the magnetic metals Cr, Fe and Co too low in energy beside many of their compounds, so one that has been made can seem unstable, most of all where that element is among its competing phases.", "r²SCAN can give a metal moments that are too large, or that the real one lacks, and can choose the wrong order."], "caution": "Some of these results are doubtful; see the notes after them.", "values": {"resistivity_300K_microohm_cm": null}, "structure": {"cell": {"a": 4.404, "c": 9.913}, "sites": [["La", "2a", 0, 0, 0], ["Fe", "2a", 0, 0, 0.33], ["Ge", "2a", 0, 0, 0.5633], ["Ge", "4b", 0, 0.5, 0.2404]], "relaxed_in": "r²SCAN", "starting_structure": "a measured one from the Crystallography Open Database"}, "ground_state": {"method": "r²SCAN", "program": "dft", "energy_above_hull_meV_per_atom": 32, "magnetic_order": "ferromagnetic"}, "notes_on_the_results": {"notes": ["No value is given. The ground state has moments, which a run in PBEsol didn't keep, and this calculation is of the crystal without them.", "The run's numbers follow all the same. They may be far off.", "The DFT code relaxed the crystal again in r²SCAN, where its volume is 2.4% smaller and its cell's proportions change by 2%. Linear response gave its harmonic phonons and their coupling to the electrons, on a mesh that stands for a supercell 12 Å wide. The electrons' smearing of 0.4 eV, with which the phonons were calculated, can hide a weak charge-density wave. For the sums over the Fermi surface, the phonons and their coupling were interpolated onto a much denser mesh.", "By the Boltzmann equation, phonons give a perfect crystal 34.3 μΩ cm at 300 K, as the inverse of its mean conductivity. It is 42.9 in the plane of a and b, and 24.5 along c.", "Carriers, in r²SCAN: a plasma energy of 3.13 eV, 0.48 states per eV per atom at the Fermi level, and a root mean square speed of 0.38 × 10⁶ m/s. The plasma energy is a root mean square over directions. It is 2.66 in the plane of a and b, and 3.91 along c.", "Scattering: λ = 0.28, and λ_tr = 0.31 with each collision counted by how much it turns the current. Half of λ_tr comes from phonons under 16.9 meV. The lifetime, by Drude's formula, is 14.5 fs.", "In μΩ cm, the resistivity is 1207 λ_tr over the square of the plasma energy in eV, times 0.95 for how fully 300 K excites the phonons, and times 0.95 for the rest: the current favours the states that scatter least, and the bands change within kT of the Fermi level. With only the temperature and the phonons' excitation changed, as in Ziman's formula, it rises by 0.364% per K at 300 K, and falls to 5.28 μΩ cm at 77 K, where that formula errs high. Half of the resistivity at 77 K comes from phonons under 15.2 meV.", "The mean free path, weighted by the current, is 6.23 nm. A square wire 8 nm wide along c, the best of three directions at right angles, would have 36.9 μΩ cm, if its walls scatter every electron diffusely. Wires in other directions may differ: in our two tests on cubic metals, they gave up to 7% more in NiAl, and about twice as much in ReO₃."]}, "run_times": {"this_property": ["r²SCAN single point, 2 runs (5 atoms): 6 s (5×5×5 k-mesh) and 13 s (972 k-points) on 4 vCPUs (AMD EPYC).", "r²SCAN relaxation (5 atoms, 400 k-points, 6 steps): 12 s on 4 vCPUs (AMD EPYC).", "r²SCAN DFPT electron–phonon coupling with its ground state, Boltzmann resistivity and Eliashberg equations (5 atoms, 432 k-points, 16-point q-mesh, 8,192-point fine k- and q-mesh): 31 min on 16 vCPUs (AMD EPYC).", "Together these used 8.3 vCPU-hours."]}}